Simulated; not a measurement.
{"formula": "Li2AgInCl6", "space_group": "R3", "property": "band gap", "method": {"name": "HSE06, without phonons or spin–orbit coupling, but for the values that name the coupling", "program": "dft", "known_error": "In our tests on 80 compounds of Cu or Ag, HSE06 missed the measured gap by 0.35 eV on average, and was usually too narrow."}, "notes": ["HSE06's band edges were sought on its k-mesh, at points where the ground state's bands lie at or near their edges, and where its own levels pointed to a narrower gap. So a place that symmetry doesn't fix is usually taken from those bands, and is only rough.", "Coordinates of k are in the reciprocal axes of the conventional cell."], "structure": {"cell": {"a": 6.497, "c": 17.873}, "sites": [["Li", "3a", 0, 0, 0], ["Li", "3a", 0, 0, 0.4885], ["Ag", "3a", 0, 0, 0.201], ["In", "3a", 0, 0, 0.6829], ["Cl", "9b", 0.0129, 0.3392, 0.7549], ["Cl", "9b", 0.0147, 0.6362, 0.2587]], "relaxed_in": "r²SCAN", "starting_structure": "a calculated one from the Alexandria database"}, "values": {"band_gap_eV": 3.7, "gap_type": "indirect", "valence_top_at": "near k = (0, 0, 0.42)", "conduction_bottom_at": "Γ", "least_direct_gap_eV": 3.74, "least_direct_gap_at": "Γ", "band_gap_with_spin_orbit_eV": 3.67}, "ground_state": {"method": "r²SCAN", "program": "dft", "energy_above_hull_meV_per_atom": 8, "band_gap_eV": 2.75, "magnetic_order": "none"}, "notes_on_the_results": {"notes": ["At their nearest, the two edges' k-points lie 0.15 Å⁻¹ apart.", "The gap with spin–orbit coupling is HSE06's, less the 0.03 eV that the coupling takes from the gap in r²SCAN on this structure."]}, "run_times": {"this_property": ["HSE06 single point with band energies (10 atoms, 50 k-points, bands at 4 k-points): 30 s on 16 vCPUs (Intel Xeon).", "r²SCAN+SOC single point with band energies (10 atoms, 50 k-points, with a search for the band edges over many further k-points): 22 s on 16 vCPUs (Intel Xeon).", "Together these used 14 vCPU-minutes.", "Of these, the runs added for a study of the band edges with spin–orbit coupling (methods run: r²SCAN+SOC) used 5.9 vCPU-minutes.", "A calculation may also rest on runs that weren't added for it."]}}